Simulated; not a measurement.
{"step": "Si• + HF → Si–F + H", "site": "a dangling bond on Si, backed by three Si", "place": "0.6 Å into the Si from interface 4, the lower (001) face of Si under SiO₂", "stack": "HfO₂/SiO₂ on Si(001)", "series": ["a molecule that passivates one dangling bond and frees an H atom (at H116, a dangling bond on Si, backed by three Si) in a stack of HfO₂/SiO₂ on Si(001), by the molecule", "the step X• + HF → X–F + H (X is the site's own atom), at the dangling bonds in a stack of HfO₂/SiO₂ on Si(001)", "X• + HF → X–F + H (X is the site's own atom), at the dangling bond that H116 leaves in a stack of HfO₂/SiO₂ on Si(001), and in stacks of the same bonding, by the channel's share of Ge"], "model": "The clean cell has 289 atoms and is 10.9 × 10.9 Å in the plane. It repeats 16 Å of Si, 6 Å of amorphous SiO₂, 10 Å of amorphous HfO₂ and 6 Å of amorphous SiO₂, with no vacuum. The cell is a periodic stack of 16 Å of Si(001), at its own r²SCAN lattice in the plane, and 10 Å of amorphous HfO₂, of about 9.5 g/cm³, with 6 Å of amorphous SiO₂ between them on each side. The channel's two faces have 24 Si–O and 4 Si–H bonds, and 2 Si–Si between their own atoms. The film has just enough oxygen to close every shell. The learned potentials NEP89 and PET-MAD melted the film and cooled it over about 160 ps, with restraints that kept the faces' chosen bonds, the layers and a small dipole, and kept it from crystallising. It was chosen from several such quenches for a clean gap and a weak field in the channel, in r²SCAN. r²SCAN made and undid 24 defects in it, to let it settle, and relaxed its atoms and its period. A real interface has many local structures, and this is only one model.", "method": "Plane-wave PAW DFT in our DFT code, with waves that fade out about a cutoff of 510 eV and end at 561, the one k-point (¼, ¼, ¼) and 0.01 eV of Gaussian smearing. A model of springs sketched routes for this step, with its possible partners and the sides from which they meet. A learned potential followed those, and proposed 3 routes. The meta-GGA r²SCAN took a single point at each one's top, and relaxed the ends of each, with all atoms free in a fixed lattice. It ran a climbing-image nudged elastic band of five inner images on 2 of them, and the one with about the lowest top is given, with a preference for the named bonds and for low ends. The screened hybrid HSE06 then relaxed that route's ends and band again. The values in the double range-separated hybrid HISS and the long-range corrected hybrid LC-ωPBE are single points on HSE06's structures. The values in r²SCAN+rVV10 and the GGA RPBE are single points on r²SCAN's structures. The periodic images of each stage's fitted dipole are removed by this study's own model of layered dielectrics. Every functional's start, top and end were solved with a search for lower electronic states. This is one step at one site of one model, and another mechanism can be lower. The energies have no vibrations, tunnelling or temperature.", "known_errors": "Against 10 measured activation energies of H₂'s reaction with dangling bonds and of the H's loss, with zero-point terms, HSE06 was 0.35 eV off on average (16% of their size). That missed our marks, but beat predicting no change between like cases. The others' mean misses were: HISS 0.36 eV (17%), r²SCAN 0.39 eV (18%). At the Si and Ge of a channel, its barriers counted from H₂ in the gas were on average 0.33 eV too low (21%), and its energies to free an H atom 0.48 eV too high (18%). Some of the measured barriers count from H₂ dissolved in the oxide, which could move that first error by 0.1 eV (6%) either way. Those are all in Si, SiGe, SiC or SiO₂, and no other material's, passivant's or step's energy was checked. In 162 cases drawn at random, a wider search from another seed found a top over 0.1 eV lower in r²SCAN for 11, by up to 1.05 eV (65% of its barrier). In 124 cases, VASP's r²SCAN barrier on the same structures differed by 0.01 eV on average (0.9%). A site alone was relaxed once from the clean stack's structure, with no search for lower forms. ", "notes": ["In HSE06 and r²SCAN the H that is given off ends bonded to Si16, and not as a free atom.", "In r²SCAN another route's start, with the reactants placed otherwise, lies 0.15 eV under this one's, so the barrier from there is that much higher."], "conventions": "The reaction energy is the end's less the start's. Each is this route's own local minimum, with the reactants or the products side by side, and their lowest form can lie well under it. Atoms keep their numbers in the clean stack, but for added ones and the site's own H, which follow those, and z runs across the layers. Each near atom is given in one periodic image, so a bond may cross the cell's edge. An IAO charge is an atom's charge in our DFT code's intrinsic atomic orbitals.", "bonds_in_HSE06": {"broken": ["F290–H291"], "formed": ["Si6–F290", "Si16–H291"]}, "barrier_eV": {"HSE06": 1.37, "HISS": 1.57, "LC-ωPBE": 1.64, "r²SCAN": 1.32, "r²SCAN+rVV10": 1.33, "RPBE": 1.1}, "reverse_barrier_eV": {"HSE06": 1.3, "HISS": 1.49, "LC-ωPBE": 1.52, "r²SCAN": 1.36, "r²SCAN+rVV10": 1.36, "RPBE": 1.09}, "reaction_energy_eV": {"HSE06": 0.06, "HISS": 0.08, "LC-ωPBE": 0.13, "r²SCAN": -0.04, "r²SCAN+rVV10": -0.03, "RPBE": 0.01}, "eV over the neutral dangling bond alone and HF in the gas": {"start": {"HSE06": -0.04, "HISS": -0.09, "LC-ωPBE": -0.09, "r²SCAN": -0.22, "r²SCAN+rVV10": -0.38, "RPBE": 0.38}, "top": {"HSE06": 1.33, "HISS": 1.48, "LC-ωPBE": 1.56, "r²SCAN": 1.1, "r²SCAN+rVV10": 0.95, "RPBE": 1.47}, "end": {"HSE06": 0.03, "HISS": -0.01, "LC-ωPBE": 0.04, "r²SCAN": -0.26, "r²SCAN+rVV10": -0.41, "RPBE": 0.39}}, "eV over the neutral passivated site alone and a free H atom": {"start": {"HSE06": -0.65, "HISS": -0.58, "LC-ωPBE": -0.53, "r²SCAN": -0.73, "r²SCAN+rVV10": -0.81, "RPBE": -0.59}, "top": {"HSE06": 0.71, "HISS": 0.99, "LC-ωPBE": 1.12, "r²SCAN": 0.59, "r²SCAN+rVV10": 0.53, "RPBE": 0.51}, "end": {"HSE06": -0.59, "HISS": -0.5, "LC-ωPBE": -0.4, "r²SCAN": -0.77, "r²SCAN+rVV10": -0.83, "RPBE": -0.58}}, "reaction_energy_between_the_separated_parts_eV": {"HSE06": 0.62, "HISS": 0.49, "LC-ωPBE": 0.44, "r²SCAN": 0.51, "r²SCAN+rVV10": 0.42, "RPBE": 0.96}, "agreement_of_the_functionals": {"spread_of_the_barrier": "0.54 eV, or 39% of HSE06's barrier", "all_give_the_reaction_energy_one_sign": false}, "paths": {"HSE06": {"distance_along_it_angstrom": [0.0, 1.19, 2.32, 2.56, 3.52, 4.67, 4.81], "uncorrected_energy_eV": [0.0, 0.18, 0.62, 0.72, 1.36, 0.06, 0.06], "lengths_angstrom": {"Si6–F290": [2.77, 2.59, 2.61, 2.56, 1.88, 1.61, 1.61], "Si16–H291": [3.69, 3.46, 2.58, 2.47, 1.92, 1.57, 1.57], "F290–H291": [0.96, 0.94, 0.93, 0.93, 1.14, 2.28, 2.32]}}, "r²SCAN": {"distance_along_it_angstrom": [0.0, 0.86, 1.44, 2.57, 3.57, 4.4, 5.08], "uncorrected_energy_eV": [0.0, 0.11, 0.2, 0.65, 1.31, 0.04, -0.05], "lengths_angstrom": {"Si6–F290": [2.77, 2.58, 2.54, 2.62, 1.91, 1.62, 1.61], "Si16–H291": [3.7, 3.66, 3.43, 2.49, 1.94, 1.56, 1.58], "F290–H291": [0.97, 0.95, 0.94, 0.94, 1.13, 2.14, 2.35]}}}, "hydrogen's_vibrations_in_r²SCAN": {"moving_atoms_with_all_others_held": ["H291"], "harmonic_modes_per_cm": {"start": [801, 986, 2948], "top": ["911i", 609, 1249], "end": [380, 648, 1625]}, "zero_point_energy_to_add_eV": {"barrier": {"H": -0.178, "D": -0.126}, "reverse_barrier": {"H": -0.049, "D": -0.035}, "reaction_energy": {"H": -0.129, "D": -0.091}}}, "rates": {"about": "Estimates as (kT/h) exp(−barrier/kT), with any zero-point term above, and with no entropy or tunnelling. They are for atoms that already lie as at that end, so the supply of a reactant isn't in them. A barrier under 0.15 eV has none, nor has a path with no top between its ends, or an end that is held or that lies over a dip. The isotope ratio is from the harmonic partition functions of the modes above. An error of 0.1 eV is a factor of 18 at 125 °C, and of 6 at 400 °C.", "forward at 125 °C": {"log10_per_second": {"HSE06": -2.2, "HISS": -4.7, "LC-ωPBE": -5.6, "r²SCAN": -1.5, "r²SCAN+rVV10": -1.7, "RPBE": 1.2}, "spread_in_decades": 6.8, "rate_over_that_with_D_for_every_moving_H": 4.5}, "forward at 400 °C": {"log10_per_second": {"HSE06": 4.2, "HISS": 2.7, "LC-ωPBE": 2.2, "r²SCAN": 4.6, "r²SCAN+rVV10": 4.5, "RPBE": 6.2}, "spread_in_decades": 4.0, "rate_over_that_with_D_for_every_moving_H": 2.5}, "reverse at 125 °C": {"log10_per_second": {"HSE06": -2.9, "HISS": -5.3, "LC-ωPBE": -5.7, "r²SCAN": -3.7, "r²SCAN+rVV10": -3.7, "RPBE": -0.3}, "spread_in_decades": 5.4, "rate_over_that_with_D_for_every_moving_H": 1.8}, "reverse at 400 °C": {"log10_per_second": {"HSE06": 3.8, "HISS": 2.4, "LC-ωPBE": 2.1, "r²SCAN": 3.3, "r²SCAN+rVV10": 3.3, "RPBE": 5.4}, "spread_in_decades": 3.3, "rate_over_that_with_D_for_every_moving_H": 1.6}}, "electrons_in_HSE06": {"gap of Si, eV": 1.13, "start": {"iao_charges": {"F290": -0.52, "H291": 0.44, "Si6": -0.01}, "hirshfeld_spins": {"Si6": 0.54}, "localised orbitals over the valence edge of Si": [{"eV": -0.17, "spin": "up", "filling": 1.0, "largest_shares": {"Si6": 0.4}}, {"eV": 1.3, "spin": "down", "filling": 0.0, "largest_shares": {"Si6": 0.29, "Si5": 0.06}}]}, "top": {"iao_charges": {"F290": -0.45, "H291": 0.32, "Si6": 0.28}, "hirshfeld_spins": {"Si6": 0.24, "Si5": 0.07, "Si16": 0.06, "Si21": 0.05}, "localised orbitals over the valence edge of Si": [{"eV": 0.58, "spin": "up", "filling": 1.0, "largest_shares": {"Si6": 0.22, "Si5": 0.06, "H291": 0.06, "Si21": 0.05}}]}, "end": {"iao_charges": {"F290": -0.53, "H291": -0.07, "Si6": 0.59}, "hirshfeld_spins": {"Si6": 0.17, "Si21": 0.17, "H291": 0.14, "Si16": 0.12}, "localised orbitals over the valence edge of Si": [{"eV": 0.05, "spin": "up", "filling": 1.0, "largest_shares": {"Si21": 0.16, "Si6": 0.14, "H291": 0.13, "Si16": 0.09}}, {"eV": 1.04, "spin": "down", "filling": 0.0, "largest_shares": {"Si6": 0.14, "Si21": 0.14, "H291": 0.12, "Si16": 0.07}}]}}, "ends_in_HSE06": {"start": [{"atom": "F290", "bonds_angstrom": {"H291": 0.962}}, {"atom": "H291", "bonds_angstrom": {"F290": 0.962}}, {"atom": "Si6", "bonds_angstrom": {"Si16": 2.324, "Si9": 2.332, "Si5": 2.394}, "bond_angles_degrees": [106.8, 109.1, 111.4]}], "end": [{"atom": "F290", "bonds_angstrom": {"Si6": 1.609}}, {"atom": "H291", "bonds_angstrom": {"Si16": 1.575}}, {"atom": "Si6", "bonds_angstrom": {"F290": 1.609, "Si9": 2.321, "Si5": 2.401, "Si16": 2.405}, "bond_angles_degrees": [104.3, 106.2, 108.2, 108.4, 113.2, 116.0]}]}, "near_atoms_in_HSE06_angstrom": {"start": {"H291": [1.2, 1.26, -1.24], "F290": [1.0, 0.75, -0.45], "Si6": [-0.08, -1.62, 0.5], "Si16": [-0.89, 0.25, 1.63], "Si7": [-1.98, 1.86, 0.36], "O117": [-2.42, 1.28, -1.11], "O213": [-0.64, 0.15, -2.75], "O108": [-0.89, 3.02, 0.06], "Si24": [0.6, 1.66, 2.83], "Si257": [-1.78, 1.31, -2.59], "Si9": [1.8, -2.35, 1.66], "Si131": [-0.26, -1.32, -3.3], "O180": [1.61, 2.21, -2.36], "O276": [1.26, -1.85, -2.9], "Si5": [-1.71, -3.37, 0.45], "O161": [-1.45, -2.26, -2.81], "Si21": [-2.27, -1.02, 3.0], "Si11": [1.96, 3.01, 1.39], "O113": [3.61, 1.21, -1.23], "O177": [-0.96, 2.69, -2.84], "Si8": [0.29, 4.13, 0.13], "Si3": [3.75, 1.96, 0.22], "Si154": [0.52, 3.39, -2.73], "Si203": [3.17, 1.75, -2.68], "O111": [2.54, -3.56, -1.19], "O115": [-2.13, -3.99, -1.02], "Si243": [2.6, -2.81, -2.62], "O118": [0.58, 4.43, -1.47], "O157": [3.13, 0.5, -3.69], "Si22": [0.6, -3.82, 3.02]}, "top, those over 0.1 Å from the start": {"H291": [0.0, 0.0, 0.0], "F290": [0.58, -0.73, -0.66], "Si6": [-0.03, -1.73, 0.81], "Si16": [-0.87, 0.34, 1.68], "O213": [-0.65, 0.18, -2.84], "Si9": [1.92, -2.43, 1.77], "O113": [3.51, 1.17, -1.2], "Si203": [3.08, 1.73, -2.66]}, "end, those over 0.1 Å from the start": {"H291": [0.37, 0.56, 0.46], "F290": [0.39, -1.31, -0.91], "Si6": [-0.06, -1.7, 0.58], "Si16": [-0.74, 0.38, 1.57], "O213": [-0.63, 0.16, -2.87], "Si24": [0.61, 1.75, 2.92], "O276": [1.29, -1.89, -3.15], "O113": [3.52, 1.17, -1.19], "O111": [2.49, -3.46, -1.2]}}, "other_routes_in_r²SCAN": ["Its top lies 0.05 eV over the given one's."], "run_times": ["r²SCAN relaxation in our DFT code (289 atoms): 156 s on 16 vCPUs (AMD EPYC).", "r²SCAN single point with a search for lower states in our DFT code, 6 runs (288 to 290 atoms): 173 to 234 s each on 32 vCPUs (AMD EPYC).", "sketches of the reaction's routes from a model of springs: 4 s on 2 vCPUs (AMD EPYC).", "searches for saddles and their ends with a learned potential, and not DFT (290 atoms): 37 s on one shared H100.", "r²SCAN single point in our DFT code, 3 runs (290 atoms): 134 to 179 s each on 16 vCPUs (AMD EPYC).", "r²SCAN relaxation of a reaction's end in our DFT code, 8 runs (288 to 290 atoms): 100 to 375 s each on 16 vCPUs (AMD EPYC).", "r²SCAN elastic band in our DFT code, 2 runs (290 atoms): 2,008 to 2,646 s each on 32 vCPUs (AMD EPYC).", "HSE06 relaxation in our DFT code (289 atoms): 481 s on 32 vCPUs (AMD EPYC).", "HSE06 single point with a search for lower states in our DFT code (289 atoms): 74 s on one H100.", "HSE06 relaxation of a reaction's end in our DFT code, 2 runs (290 atoms): 678 to 692 s each on 32 vCPUs (AMD EPYC).", "HSE06 elastic band in our DFT code (290 atoms): 469 s on one H200.", "HSE06 single point with a search for lower states in our DFT code, 5 runs (288 to 290 atoms): 57 to 75 s each on one H200.", "HSE06 relaxation of a reaction's end in our DFT code, 2 runs (288 to 289 atoms): 27 to 40 s each on one H200.", "HISS single point with a search for lower states in our DFT code, 4 runs (288 to 290 atoms): 81 to 100 s each on one H200.", "HISS single point with a search for lower states in our DFT code, 2 runs (289 to 290 atoms): 105 to 115 s each on one H100.", "RPBE single point with a search for lower states in our DFT code, 6 runs (288 to 290 atoms): 85 to 172 s each on 32 vCPUs (AMD EPYC).", "r²SCAN+rVV10 single point with a search for lower states in our DFT code, 6 runs (288 to 290 atoms): 104 to 218 s each on 32 vCPUs (AMD EPYC).", "LC-ωPBE single point with a search for lower states in our DFT code, 6 runs (288 to 290 atoms): 148 to 171 s each on one H200.", "r²SCAN displacements of hydrogen in our DFT code, 3 runs (290 atoms): 497 to 677 s each on 16 vCPUs (AMD EPYC)."]}